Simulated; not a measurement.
{"formula": "SrTiF5", "space_group": "P2_1/c", "property": "altermagnetism and spin splitting", "method": {"name": "r²SCAN+U (U = 1.4 eV on Ti)", "program": "dft", "known_error": "Its classing of a given order agreed with a second analysis for all 137 antiferromagnets in our tests, so it is as sure as the calculated order and structure."}, "notes": ["These values belong to the calculated collinear order, which may well not be the real one, and another order would have others.", "In the calculated order, spins are parallel out to 3.68 Å, and opposed in all of the Ti1–Ti2 pairs at 3.93 Å and in all of the Ti2–Ti2 pairs at 4.44 Å. An element's sites are numbered as they come in the structure. The real crystal's pattern can be another.", "The remaining notes are on the crystal's structure and ground state.", "In our tests on five chlorides and bromides, the gap in r²SCAN with a U was up to 1.5 eV too narrow. We have tested no fluoride, whose gap may be several eV too narrow.", "r²SCAN+U can choose the wrong magnetic order, or give one to a crystal that really has none.", "A U can give moments to a compound with one d electron that really has none, as it does the metal SrVO₃, and VO₂, whose ions really pair."], "caution": "The crystal's structure or ground state is in some doubt; see the notes after the results.", "values": {"is_altermagnet": false, "largest_spin_moment_within_a_sphere_μB": 0.7, "best_other_order_less_best_altermagnet_meV_per_magnetic_atom": 0.0}, "structure": {"cell": {"a": 7.174, "b": 7.25, "c": 14.806, "beta": 94.35}, "sites": [["Sr", "4e", 0, 0.1502, 0.1325], ["Sr", "4e", 0.3049, 0.1588, 0.4139], ["Ti", "4e", 0.193, 0.6774, 0.1262], ["Ti", "4e", 0.4951, 0.6212, 0.3365], ["F", "4e", 0.0028, 0.5145, 0.8955], ["F", "4e", 0.0376, 0.7011, 0.7102], ["F", "4e", 0.0353, 0.6727, 0.5371], ["F", "4e", 0.3003, -0.0004, 0.9054], ["F", "4e", 0.3018, 0.146, 0.2417], ["F", "4e", 0.3113, 0.1994, 0.0684], ["F", "4e", 0.317, 0.537, 0.2299], ["F", "4e", 0.3415, 0.6683, 0.8523], ["F", "4e", 0.3517, 0.5813, 0.0392], ["F", "4e", 0.4077, 0.6449, 0.6505]], "relaxed_in": "r²SCAN+U (U = 1.4 eV on Ti)", "starting_structure": "a calculated one from the Materials Project"}, "ground_state": {"method": "r²SCAN+U", "program": "dft", "energy_above_hull_meV_per_atom": 6, "magnetic_order": "antiferromagnetic", "kind_of_order_is_decided_in_this_method": false}, "notes_on_the_results": {"notes": ["It isn't an altermagnet, since an inversion takes one spin's atoms to the other's, which makes the two spins' bands the same at every k-point. Of the orders that were searched, the best altermagnet lies within 0.5 meV per Ti of it, which is too close to rank. The two oppose about the same shares of the near pairs of spins, so a list of orders by those shares may show them as one.", "The remaining notes are on the crystal's structure and ground state.", "The magnetic order is undecided, since the lowest states are too close to rank with confidence.", "The gap depends on the order: in r²SCAN+U and on the same k-points, another state, with a net moment of 0.5 μB per formula unit, has a gap that is 0.10 eV narrower."]}}